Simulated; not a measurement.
{"formula": "Re4O9Cl8", "space_group": "P-1", "property": "band gap", "method": {"name": "HSE06, without phonons or spin–orbit coupling, but for the values that name the coupling", "program": "dft", "known_error": ""}, "notes": ["The change that spin–orbit coupling makes to the gap is from HSE06 made self-consistent with it.", "Coordinates of k are in the reciprocal axes of the conventional cell."], "values": {"band_gap_eV": 1.63, "gap_type": "indirect, but nearly direct", "valence_top_at": "Γ", "conduction_bottom_at": "zone-boundary point k = (0.5, 0.5, 0.5)", "least_direct_gap_eV": 1.65, "least_direct_gap_at": "zone-boundary point k = (0.5, 0.5, 0.5)", "band_gap_with_spin_orbit_eV": 1.6, "least_direct_gap_with_spin_orbit_eV": 1.61}, "structure": {"cell": {"a": 5.892, "b": 6.015, "c": 12.574, "alpha": 76.68, "beta": 88.55, "gamma": 84.24}, "sites": [["Re", "2i", 0.1291, 0.6702, 0.3506], ["Re", "2i", 0.1521, 0.8961, 0.8886], ["O", "1a", 0, 0, 0], ["O", "2i", 0.1028, 0.7992, 0.2137], ["O", "2i", 0.1294, 0.4017, 0.598], ["O", "2i", 0.3086, 0.4289, 0.3638], ["O", "2i", 0.3319, 0.6879, 0.9582], ["Cl", "2i", 0.1581, 0.2934, 0.1334], ["Cl", "2i", 0.2514, 0.856, 0.7138], ["Cl", "2i", 0.2741, 0.901, 0.4375], ["Cl", "2i", 0.3701, 0.2027, 0.855]], "relaxed_in": "r²SCAN+rVV10", "starting_structure": "a calculated one from the Materials Project"}, "ground_state": {"method": "r²SCAN+rVV10", "program": "dft", "energy_above_hull_meV_per_atom": 15, "band_gap_eV": 1.12, "band_gap_with_spin_orbit_eV": 1.08, "magnetic_order": "none"}, "run_times": {"this_property": ["HSE06 single point with band energies (21 atoms, 50 k-points, bands at 6 k-points): 35 s on 32 vCPUs (Intel Xeon).", "HSE06 single point with band energies (21 atoms, 12 k-points, bands at 1 k-point): 13 s on 16 vCPUs (AMD EPYC).", "HSE06+SOC single point with band energies (21 atoms, 12 k-points, bands at 1 k-point): 74 s on 32 vCPUs (Intel Xeon).", "Together these used 62 vCPU-minutes."]}}